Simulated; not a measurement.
{"formula": "La2Zn3In5", "space_group": "Ibam", "property": "optical response and colour of a metal", "method": {"name": "r²SCAN", "program": "dft", "known_error": "In our tests on 21 metals, its reflectance near 633 nm missed the measured one by 4 percentage points in the median, but by 19 to 28 in copper, TiN and AuAl₂, and in an earlier test by 38 in VN."}, "notes": ["The spectrum is that of independent particles, without local fields or spin–orbit coupling. The free electrons' damping isn't calculated, but taken as 0.1 eV. The transitions between bands are smeared by 0.1 eV, and their lifetimes, which would smooth peaks and dips, are left out.", "A reflectance is a flat surface's at normal incidence, and the colour is that of its mirror reflection in daylight. They and ε are means over polarisations. The film is free-standing and has that mean ε, and the sunlight is AM1.5G. The sphere is far smaller than the wavelength, and a value for a range is a mean over photon energy.", "r²SCAN misplaces the f levels of La, so the transitions from or to them are unreliable.", "The lowest plasmon is taken as the first energy at which ε₁ rises through zero with an ε₂ under 2, or under 5 if that zero is sharp. The strongest peak of energy loss can lie far higher. Over 8 eV ε₁ often grazes zero, so the plasmon can be many eV wide, and another zero could have counted. Its energy hasn't been tested against measurement."], "structure": {"cell": {"a": 11.508, "b": 12.88, "c": 6.426}, "sites": [["La", "8j", 0.2497, 0.3727, 0], ["Zn", "4a", 0, 0, 0.25], ["Zn", "8j", 0.1364, 0.6241, 0], ["In", "4b", 0.5, 0, 0.25], ["In", "8g", 0, 0.254, 0.25], ["In", "8j", 0.1409, 0.1144, 0]], "relaxed_in": "r²SCAN", "starting_structure": "a calculated one from the Alexandria database"}, "values": {"unscreened_plasma_energy_of_free_electrons_eV": 3.78, "least_unscreened_plasma_energy_over_polarisations_eV": 2.8, "polarisation_of_plasmon_and_onset": "along c", "lowest_plasmon_eV": 11.97, "interband_onset_eV": null, "reflectance_percent": {"450 nm": 61, "550 nm": 59, "633 nm": 60, "650 nm": 60}, "permittivity_at_633_nm": {"ε1": -1.8, "ε2": 29}, "interband_ε2": {"0.5 eV": 42, "0.75 eV": 44, "1 eV": 43, "1.25 eV": 34, "1.5 eV": 29, "2 eV": 28, "3 eV": 16, "5 eV": 5.5}, "plasmonic_quality_−ε1/ε2_at_633_nm": 0.06, "colour_CIELAB": {"L*": 82, "a*": 1, "b*": -2, "C*": 2}, "sunlight_absorbed_by_an_opaque_piece_percent": 39, "daylight_through_a_10_nm_film_percent": 16, "width_of_hyperbolic_range_eV": 0.0, "absorption_of_a_small_sphere_in_water_um2_per_um3": {"400 to 700 nm": 12, "700 to 1350 nm": 4.2}, "mean_interband_ε2_from_800_to_2500_nm": 39}, "ground_state": {"method": "r²SCAN", "program": "dft", "energy_above_hull_meV_per_atom": 27, "magnetic_order": "none"}, "notes_on_the_results": {"notes": ["The free electrons' plasma energy is 3.78 eV (2.8 along a, 4.1 along b and 4.3 along c). The plasmon is given for light polarised along c, where the crystal conducts best. That polarisation's ε₁ first rises through zero at 1.35 eV, but with an ε₂ of 29 that is too damped to count as a plasmon. The lowest zero that is sharp, or has little loss, is the plasmon at 11.97 eV.", "For light polarised along c, the ε₂ of the transitions between bands is already over 1 at 0.3 eV, the lowest energy that is looked at, so no onset is given. A clear window, in which it stays under 1 just above the plasmon, is looked for only where the plasmon lies under 5 eV.", "At 633 nm, depending on the polarisation, it reflects 56% along a, 62% along b and 62% along c, a contrast of 6 points.", "The absorption of a small sphere of it in water has no strong, clear peak between 0.5 and 5 eV, but rises to 81 μm² per μm³ by 5 eV. The sphere's plasmon needs ε₁ near −3.5 and a small ε₂.", "From 0.43 eV to 1.35 eV, ε₁ is negative for one polarisation and positive for another, and that is the widest of several such stretches. But to count as hyperbolic it has to be larger in size than ε₂ in both, and no such range is 0.05 eV wide. Within that stretch it comes nearest at 0.54 eV, where ε is 18 + 41i along a, −24 + 59i along b and −26 + 57i along c."]}, "run_times": {"this_property": ["r²SCAN single point with independent-particle optics (20 atoms, 144 k-points, 305 bands, k·p interpolation between the k-points): 3.8 min on 16 vCPUs (Intel Xeon)."]}}